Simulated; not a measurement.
{"formula": "PrNi2P2", "space_group": "I4/mmm", "property": "surface energy and work function", "of": {"face": "(1 0 1)", "termination": "P, with Ni at 0.43 Å beneath it as cut"}, "method": {"name": "r²SCAN on a slab", "program": "our DFT code", "known_error": "In our r²SCAN tests, work functions were 0.2 eV too low on average and up to 0.7 (37 faces of 16 crystals), and five elements' mean surface energies within 21% of measurement; compounds' are untested."}, "notes": ["The slab has no spin, so any moment that Ni would take up at the face is left out.", "The surface stress is rough: in our test on one face of a metal, it went from 0.8 to 1.9 N/m with the mesh and the thickness.", "The slab is bare and stoichiometric. A learned potential (PET-OMat) chose its cut and starting positions, from which r²SCAN relaxed it. A reconstruction may have been missed, and no other thickness was tried.", "The remaining notes are on the crystal's structure and ground state.", "Pr is calculated as trivalent, with its 4f electrons held in the core, so their moment and levels are left out. Its PAW file is pslibrary's, regenerated with an added f projector that was set by agreement with VASP."], "values": {"surface_energy_J_per_m2": 1.18, "work_function_eV": 4.73, "tensile_surface_stress_averaged_over_directions_N_per_m": 1.2, "outer_atoms_move_out_from_slab_middle_A": {"P": -0.08}}, "structure": {"cell": {"a": 3.961, "c": 9.574}, "sites": [["Pr", "2a", 0, 0, 0], ["Ni", "4d", 0, 0.5, 0.25], ["P", "4e", 0, 0, 0.3682]], "relaxed_in": "r²SCAN", "starting_structure": "a calculated one from the Materials Project", "slab": {"atoms": 20, "thickness_A": 14.6, "surface_cell": {"a": 3.96, "b": 5.55, "gamma": 110.9}}}, "ground_state": {"method": "r²SCAN", "program": "our DFT code", "energy_above_hull_meV_per_atom": 1, "magnetic_order_without_4f_moments": "none"}, "notes_on_the_results": {"notes": ["The cut breaks 19.5 Pr–P (3.07 Å), 9.7 Ni–Ni (2.80 Å), 9.7 Ni–P (2.28 Å), 9.7 Pr–Ni (3.11 Å) and 4.9 P–P (2.52 Å) bonds per nm², for the two new faces together."]}, "run_times": {"this_property": ["The learned potential PET-OMat, first guess at the structure, which DFT may not use (5 atoms): 8 s on 4 vCPUs (Intel Xeon).", "The learned potential PET-OMat, screening and relaxations of candidate slabs, 3 runs (at most 112 atoms): from 26 s (1 face) to 2.2 min (12 faces) on 16 vCPUs, summing to 3.1 min.", "Our DFT code, r²SCAN relaxation in a fixed cell, 3 runs (cell with vacuum): from 27 s (20 atoms, 100 k-points, 5 steps) to 80 s (30 atoms, 50 k-points, 6 steps) on 16 vCPUs (AMD EPYC), summing to 2.4 min.", "Our DFT code, r²SCAN single point, 4 runs: from 18 s (10 atoms, 1,372 k-points) to 60 s (30 atoms, 98 k-points, cell with vacuum) on 16 vCPUs (AMD EPYC), summing to 2.7 min.", "Our DFT code, r²SCAN single point, 2 runs (5 atoms): 36 s (3,528 k-points) and 49 s (2,646 k-points) on 4 vCPUs (AMD EPYC).", "Together these used 2.3 vCPU-hours.", "These runs were for 3 cuts of its faces together."]}}